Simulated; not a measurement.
{"formula": "Hf5Al3N", "space_group": "P6_3/mcm", "property": "surface energy and work function", "of": {"face": "(1 0 -1 1)", "terminations": ["HfAl, with HfAl at 0.39 Å and HfAl at 0.79 Å beneath it as cut", "Hf, with N at 0.11 Å beneath it as cut"]}, "method": {"name": "r²SCAN on a slab", "program": "dft", "known_error": "In our r²SCAN tests, work functions were 0.2 eV too low on average and up to 0.7 (37 faces of 16 crystals), and five elements' mean surface energies within 21% of measurement; compounds' are untested."}, "notes": ["The surface stress is rough: in our test on one face of a metal, it went from 0.8 to 1.9 N/m with the mesh and the thickness.", "The cut breaks 24.9 Hf–Hf (2.83 to 3.51 Å), 23.5 Hf–Al (2.82 to 3.17 Å), 4.1 Al–Al (3.22 Å) and 4.1 Hf–N (2.30 Å) bonds per nm², for the two new faces together.", "The slab's two sides differ, so its energy and stress are their means, and any pair of numbers is in the order of the terminations.", "The slab is bare and stoichiometric. A learned potential (PET-OMat) chose its cut and starting positions, from which r²SCAN relaxed it, with its middle held. A reconstruction may have been missed, and no other thickness was tried.", "The values leave out spin–orbit coupling."], "structure": {"cell": {"a": 8.053, "c": 5.651}, "sites": [["Hf", "4d", "1/3", "2/3", 0], ["Hf", "6g", 0.225, 0, 0.25], ["Al", "6g", 0.5962, 0, 0.25], ["N", "2b", 0, 0, 0]], "relaxed_in": "r²SCAN", "starting_structure": "a calculated one from the Materials Project", "slab": {"atoms": 54, "thickness_A": 13.2, "surface_cell": {"a": 8.05, "b": 9.84, "gamma": 65.8}}}, "values": {"mean_surface_energy_J_per_m2": 2.08, "work_function_eV": [3.84, 3.4], "mean_tensile_surface_stress_averaged_over_directions_N_per_m": 1.1, "outer_atoms_move_out_from_slab_middle_A": [{"Al": -0.23, "Hf": -0.05}, {"Hf": -0.33}]}, "ground_state": {"method": "r²SCAN", "program": "dft", "energy_above_hull_meV_per_atom": 50, "magnetic_order": "none"}, "notes_on_the_results": {"notes": ["Another cut of this face gives 2.13 J/m²."]}, "run_times": {"this_property": ["The learned potential PET-OMat, first guess at the structure, which DFT may not use (18 atoms): 7 s on 4 vCPUs (AMD EPYC).", "The learned potential PET-OMat, screening and relaxations of candidate slabs, 4 runs (at most 112 atoms): from 95 s (1 face) to 4.1 min (12 faces) on 16 vCPUs (AMD EPYC), summing to 9.3 min.", "r²SCAN relaxation in a fixed cell, 6 runs (cell with vacuum): from 27 s (36 atoms, 25 k-points, 5 steps) to 8.5 min (108 atoms, 15 k-points, 7 steps) on 16 vCPUs (AMD EPYC), summing to 17 min.", "r²SCAN single point, 11 runs: from 12 s (18 atoms, 588 k-points) to 7.7 min (108 atoms, 28 k-points, cell with vacuum) on 16 vCPUs (AMD EPYC), summing to 21 min.", "Together these used 13 vCPU-hours.", "These runs were for 6 cuts of its faces together."]}}